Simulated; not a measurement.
{"formula": "YbCd2Sb2", "space_group": "P-3m1", "property": "surface energy and work function", "of": {"face": "(1 0 -1 0)", "termination": "Cd (out of CdSb), with Sb (out of CdSb) at 1.34 Å and Yb at 2.69 Å beneath it as cut"}, "method": {"name": "r²SCAN+rVV10 on a slab", "program": "dft", "known_error": "In our r²SCAN tests, work functions were 0.2 eV too low on average and up to 0.7 (37 faces of 16 crystals), and five elements' mean surface energies within 21% of measurement; compounds' are untested."}, "notes": ["The surface stress is rough: in our test on one face of a metal, it went from 0.8 to 1.9 N/m with the mesh and the thickness.", "The cut isn't flat, but goes round some atoms.", "The slab is bare and stoichiometric. A learned potential (PET-OMat) chose its cut and starting positions, from which r²SCAN+rVV10 relaxed it. A reconstruction may have been missed, and no other thickness was tried.", "The values leave out spin–orbit coupling.", "The remaining notes are on the crystal's structure and ground state.", "r²SCAN binds trivalent Yb too weakly, by about 0.6 eV for each Yb atom beyond its usual error, and divalent YbCl₂ by 0.4, in our tests against measurement."], "caution": "Some of these results are doubtful; see the notes after them.", "structure": {"cell": {"a": 4.652, "c": 7.428}, "sites": [["Yb", "1a", 0, 0, 0], ["Cd", "2d", "1/3", "2/3", 0.3684], ["Sb", "2d", "1/3", "2/3", 0.7681]], "relaxed_in": "r²SCAN+rVV10", "starting_structure": "a calculated one from the Materials Project", "slab": {"atoms": 20, "thickness_A": 16.1, "surface_cell": {"a": 4.65, "b": 7.43, "gamma": 90.0}}}, "values": {"surface_energy_J_per_m2": 0.87, "work_function_eV": 4.27, "tensile_surface_stress_averaged_over_directions_N_per_m": 1.2, "outer_atoms_move_out_from_slab_middle_A": {"Cd": -1.65}}, "ground_state": {"method": "r²SCAN+rVV10", "program": "dft", "energy_above_hull_meV_per_atom": 0, "magnetic_order": "none"}, "notes_on_the_results": {"notes": ["Relaxing moves Cd atoms by up to 1.8 Å, so the values are of a face that has rearranged, and may no longer end as it was cut.", "The cut breaks 11.6 Cd–Cd (3.32 Å), 11.6 Cd–Sb (2.87 to 2.97 Å) and 5.8 Yb–Sb (3.19 Å) bonds per nm², for the two new faces together.", "The remaining notes are on the crystal's structure and ground state.", "r²SCAN puts ytterbium's filled 4f states too high, which often closes a gap. In that functional the crystal's electrons nearly fill whole bands, so the real one may well be a semiconductor.", "Spin–orbit coupling takes the ground state's density of states at the Fermi level from 0.17 to 1.43 per eV per atom. So large a change may come from a sharp peak, and is then unreliable."]}, "run_times": {"this_property": ["The learned potential PET-OMat, first guess at the structure, which DFT may not use (5 atoms): 11 s on 4 vCPUs (AMD EPYC).", "The learned potential PET-OMat, screening and relaxations of candidate slabs, 3 runs (at most 112 atoms): from 33 s (1 face) to 3.8 min (12 faces) on 16 vCPUs (AMD EPYC), summing to 5.2 min.", "r²SCAN+rVV10 relaxation in a fixed cell, 3 runs (cell with vacuum): from 12 s (10 atoms, 64 k-points, 6 steps) to 1.8 min (30 atoms, 25 k-points, 7 steps) on 16 vCPUs (AMD EPYC), summing to 3.2 min.", "r²SCAN+rVV10 single point, 4 runs: from 27 s (5 atoms, 1,632 k-points) to 75 s (30 atoms, 49 k-points, cell with vacuum) on 16 vCPUs (AMD EPYC), summing to 3.0 min.", "r²SCAN+rVV10 single point, 2 runs: 22 s (10 atoms, 144 k-points, cell with vacuum) and 22 s (5 atoms, 1,296 k-points) on 4 vCPUs (AMD EPYC).", "Together these used 3.1 vCPU-hours.", "These runs were for 3 cuts of its faces together."]}}